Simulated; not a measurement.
{"formula": "YCr2MoO6", "space_group": "R3", "property": "Bader charges", "method": {"name": "r²SCAN+U (U = 1 eV on Cr and 2.7 eV on Mo), with Bader's analysis of the density", "program": "our DFT code", "known_error": "In our tests on over 100 crystals, our DFT code's and VASP's mean charges of an element differed by 0.01 e in the median, and by about 0.3 e at most, in perchlorates, where our DFT code's match a calculation with all the electrons."}, "notes": ["A Bader charge is not an oxidation state: in a salt it's usually smaller, and in an alloy it also counts how the atoms share the space.", "Our own script averages the atoms' charges, and gives any maximum of the density on a bond between two like atoms of a non-metal or metalloid to those atoms.", "The remaining notes are on the crystal's structure and ground state.", "In r²SCAN+U, our DFT code puts Mo₂O₃, of which our lists have no measured sample, 0.2 eV per Mo below a mixture of Mo and MoO₂, with the metal at its fitted energy. VASP, whose U acts on other orbitals, puts it 0.1 eV above. So the energy of a reaction in which trivalent Mo changes its valence is unsure by a few tenths of an eV per Mo, which can bear on the energy above the hull.", "The gap in r²SCAN+U may be too narrow, but a U on Mo or W can also open a gap in a crystal that is really a metal.", "r²SCAN+U can choose the wrong magnetic order, or give one to a crystal that really has none."], "structure": {"cell": {"a": 5.306, "c": 13.758}, "sites": [["Y", "3a", 0, 0, 0], ["Cr", "3a", 0, 0, 0.2168], ["Cr", "3a", 0, 0, 0.7237], ["Mo", "3a", 0, 0, 0.5196], ["O", "9b", 0.0521, 0.3461, 0.7934], ["O", "9b", 0.0736, 0.7229, 0.291]], "relaxed_in": "r²SCAN+U (U = 1 eV on Cr and 2.7 eV on Mo)", "starting_structure": "a calculated one from the Alexandria database"}, "values": {"mean_charges_e": {"Y": 2.24, "Cr": 1.85, "Mo": 1.95, "O": -1.32}, "mean_basin_volumes_Å3": {"Y": 12.3, "Cr": 7.8, "Mo": 12.8, "O": 11.9}}, "ground_state": {"method": "r²SCAN+U", "program": "our DFT code", "energy_above_hull_meV_per_atom": 78, "magnetic_order": "ferrimagnetic"}, "run_times": {"this_property": ["Our DFT code, r²SCAN+U single point with Bader charges (10 atoms, 7×7×7 k-mesh, spin-polarised): 55 s on 4 vCPUs (AMD EPYC)."]}}